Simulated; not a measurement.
{"formula": "C18H22N2O6", "space_group": "C2", "property": "effective masses", "method": {"name": "r²SCAN+rVV10 without spin–orbit coupling or phonons, as the bare bands' conductivity masses, averaged over each edge's carriers at 300 K", "program": "The DFT code and BoltzTraP2 26.3.1"}, "notes": ["A carrier's mass is the harmonic mean over directions.", "The distance to the next band is the least at one k-point, among the states within 0.1 eV of the edge.", "A density-of-states mass gives the effective density of states at 300 K, and can lie under the conductivity mass where a band isn't parabolic.", "Coordinates of k are in the reciprocal axes of the conventional cell."], "caution": "The crystal's structure or ground state is in some doubt; see the notes after the results.", "structure": {"cell": {"a": 11.305, "b": 6.998, "c": 11.735, "beta": 111.35}, "sites": [["C", "4c", 0.018, 0, 0.3329], ["C", "4c", 0.0455, 0.4958, 0.632], ["C", "4c", 0.0387, 0.9148, 0.2218], ["C", "4c", 0.0867, 0.4889, 0.4374], ["C", "4c", 0.1358, 0.4854, 0.5637], ["C", "4c", 0.1473, 0.9821, 0.4358], ["C", "4c", 0.1573, 0.327, 0.0035], ["C", "4c", 0.1758, 0.9704, 0.2407], ["C", "4c", 0.1856, 0.1654, 0.1873], ["H", "4c", 0.0081, 0.1504, 0.6832], ["H", "4c", 0.0279, 0.9676, 0.8653], ["H", "4c", 0.0311, 0.7593, 0.2219], ["H", "4c", 0.0568, 0.9259, 0.6467], ["H", "4c", 0.1049, 0.3018, 0.907], ["H", "4c", 0.1152, 0.4445, 0.0365], ["H", "4c", 0.1471, 0.4821, 0.3841], ["H", "4c", 0.156, 0.8522, 0.4903], ["H", "4c", 0.1694, 0.1041, 0.4984], ["H", "4c", 0.2199, 0.8668, 0.1995], ["H", "4c", 0.2439, 0.8606, 0.9806], ["O", "4c", 0.0872, 0.5077, 0.7454], ["O", "4c", 0.1508, 0.1524, 0.066], ["O", "4c", 0.216, 0.3123, 0.2448], ["N", "4c", 0.239, 0.9742, 0.3735]], "relaxed_in": "r²SCAN+rVV10", "starting_structure": "a measured one from the Crystallography Open Database"}, "values": {"electron_mass_mₑ": 24, "electron_masses_by_direction_mₑ": {"at 3° from a": 15, "along b": 25, "at 3° from the normal to the ab plane": 48}, "electron_density_of_states_mass_mₑ": 15, "effective_density_of_conduction_states_at_300_K_per_cm3": 1.4e+21, "conduction_bottom_at": "Γ", "distance_to_the_next_conduction_band_eV": 2.56, "hole_mass_mₑ": 4.0, "hole_masses_by_direction_mₑ": {"along b": 2.5, "along a": 3.3, "normal to the ab plane": 20}, "hole_density_of_states_mass_mₑ": 3.5, "effective_density_of_valence_states_at_300_K_per_cm3": 1.7e+20, "valence_top_at": "zone-boundary point k = (1, 0, −0.5)", "distance_to_the_next_valence_band_eV": 0.56}, "ground_state": {"method": "r²SCAN+rVV10", "program": "dft", "energy_above_hull_meV_per_atom": 208, "magnetic_order": "none"}, "notes_on_the_results": {"notes": ["The remaining notes are on the crystal's structure and ground state.", "In our tests on crystals of molecules, so narrow a gap in r²SCAN+rVV10 was typically 25 to 40% narrower than HSE06's, which may itself be too narrow."], "on_the_method": {"known_error": "We have no test on crystals of molecules or on bands as narrow as its electrons' and holes', whose masses depend strongly on the functional, and whose real carriers often hop as small polarons."}}, "run_times": {"this_property": ["r²SCAN+rVV10 single point with band energies, 4 runs (48 atoms, 24 k-points): from 25 s (bands at 44 k-points) to 2.8 min (bands at 320 k-points) on 16 vCPUs (Intel Xeon), summing to 5.9 min.", "BoltzTraP2, band interpolation and Boltzmann transport (48 atoms, 3 bands, 173 irreducible k-points): 2 s on 4 vCPUs (Intel Xeon).", "Together these used 94 vCPU-minutes."]}}